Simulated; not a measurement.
{"formula": "NbMnSb", "space_group": "F-43m", "property": "relaxed structure and formation energy", "method": {"name": "r²SCAN", "program": "dft", "known_error": "On magnetic metals in our tests, it missed measured formation enthalpies by 0.08 eV per atom and volumes by 2% on average. Its competing phases and elements may have used any of our builds. Put on one zero, their energies agreed within 0.13 meV per atom in nine of ten, but about one magnetic run in fifty ended in another state."}, "notes": ["A learned potential took the relaxation's first steps, and DFT finished it. No distortion of lower symmetry was looked for, except any that an order of spins or orbitals brings, so the crystal may be unstable against one.", "The values with spin–orbit coupling rest on a further run, with no atom moved and the spins started along c. All the others leave it out.", "The hull is built from a list of measured and predicted phases of these elements, in the same method. Most of those were relaxed by a learned potential and then loosely by DFT, which in a few left the potential's cell as it was.", "In our tests the cohesive energies of 22 transition metals missed by 0.4 eV per atom on average, and a compound carries its elements' errors in proportion.", "The states at the Fermi level are averaged over about 0.1 eV.", "r²SCAN can give a metal moments that are too large, or that the real one lacks, and can choose the wrong order."], "values": {"formation_energy_eV_per_atom": -0.149, "energy_above_hull_meV_per_atom": 121, "cohesive_energy_eV_per_atom": 4.22, "band_gap_eV": 0.0, "states_at_fermi_level_per_eV_per_atom": 0.34, "unenhanced_sommerfeld_coefficient_mJ_per_K2_per_mol_of_atoms": 0.8, "density_g_per_cm3": 7.96, "volume_Å3_per_atom": 18.75, "magnetic_order": "ferrimagnetic", "kind_of_order_is_decided_in_this_method": true, "net_moment_μB_per_formula_unit": 1.0, "formation_energy_with_spin_orbit_eV_per_atom": -0.147, "band_gap_with_spin_orbit_eV": 0.0, "states_at_fermi_level_with_spin_orbit_per_eV_per_atom": 0.34, "dimensions_of_bonding": 3, "is_polar": false, "nearest_neighbours_Å": {"Mn–Sb": 2.63, "Nb–Mn": 2.63}, "neighbours": {"Nb": "4 Mn at 2.63 Å and 6 Sb at 3.04 Å", "Mn": "4 Nb at 2.63 Å and 4 Sb at 2.63 Å", "Sb": "4 Mn at 2.63 Å and 6 Nb at 3.04 Å"}, "lowest_mixture_of_other_formulas": [{"formula": "Nb3Sb", "space_group": "Pm-3n", "share_of_atoms": 0.444, "formation_energy_eV_per_atom": -0.364, "structure_is_from": "the Materials Project"}, {"formula": "Mn2Sb", "space_group": "P4/nmm", "share_of_atoms": 0.333, "formation_energy_eV_per_atom": -0.169, "structure_is_from": "the Materials Project"}, {"formula": "MnSb", "space_group": "P6_3/mmc", "share_of_atoms": 0.222, "formation_energy_eV_per_atom": -0.235, "structure_is_from": "the Materials Project"}], "energy_above_that_mixture_meV_per_atom": 121}, "structure": {"cell": {"a": 6.082}, "sites": [["Nb", "4a", 0, 0, 0], ["Mn", "4c", 0.25, 0.25, 0.25], ["Sb", "4b", 0.5, 0.5, 0.5]], "relaxed_in": "r²SCAN", "before_relaxation": {"source": "a calculated one from the Open Quantum Materials Database", "space_group": "F-43m", "cell": {"a": 6.049}, "sites": [["Nb", "4a", 0, 0, 0], ["Mn", "4c", 0.25, 0.25, 0.25], ["Sb", "4b", 0.5, 0.5, 0.5]]}}, "notes_on_the_results": {"notes": ["The formation energy is relative to bcc Nb, antiferromagnetic δ-Mn (lower in r²SCAN than its usual form) and rhombohedral Sb.", "Another structure of this formula, one built by analogy with a form of NbMnP, in space group Pnma, lies 12 meV per atom above the crystal.", "The relaxed crystal is itself among the listed phases, one built by analogy with a form of NbFeSb."]}, "run_times": {"relaxation_and_ground_state": ["The learned potential PET-OMat, first guess at the structure, which DFT may not use (3 atoms): 7 s on 4 vCPUs (Intel Xeon).", "r²SCAN single point, 2 runs (3 atoms, spin-polarised): 9 s (6×6×6 k-mesh) and 14 s (8×8×8 k-mesh, light settings) on 4 vCPUs (Intel Xeon).", "r²SCAN relaxation (3 atoms, 9×9×9 k-mesh, spin-polarised, 5 steps): 12 s on 4 vCPUs (Intel Xeon).", "r²SCAN relaxation (3 atoms, 16×16×16 k-mesh, spin-polarised, 5 steps): 12 s on 16 vCPUs (Intel Xeon).", "r²SCAN single point, 12 runs (light settings): from 6 s (3 atoms, 8×8×8 k-mesh) to 22 s (12 atoms, 128 k-points, spin-polarised) on 4 vCPUs (Intel Xeon), summing to 2.6 min.", "r²SCAN single point with band energies, 3 runs (3 atoms, 16×16×16 k-mesh, spin-polarised): from 21 s (bands at 6 k-points) to 30 s (bands at 132 k-points) on 4 vCPUs (Intel Xeon), summing to 74 s.", "r²SCAN single point with density of states (3 atoms, 14×14×14 k-mesh, spin-polarised): 16 s on 4 vCPUs (Intel Xeon).", "r²SCAN+SOC single point with density of states (3 atoms, 14×14×14 k-mesh): 43 s on 16 vCPUs (Intel Xeon).", "Together these used 34 vCPU-minutes."]}}